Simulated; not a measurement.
{"formula": "Mn4Ir7Ge6", "space_group": "Im-3m", "property": "Bader charges", "method": {"name": "r²SCAN, with Bader's analysis of the density", "program": "our DFT code", "known_error": "In our tests on over 100 crystals, our DFT code's and VASP's mean charges of an element differed by 0.01 e in the median, and by about 0.3 e at most, in perchlorates, where our DFT code's match a calculation with all the electrons."}, "notes": ["Sites are numbered by element in the order of the structure's list, and are given only where an element's atoms differ by 0.05 e or more.", "A Bader charge is not an oxidation state: in a salt it's usually smaller, and in an alloy it also counts how the atoms share the space.", "Our own script averages the atoms' charges, and gives any maximum of the density on a bond between two like atoms of a non-metal or metalloid to those atoms.", "Electrons between the atoms, as in an electride, count as an atom's unless the density has a maximum there.", "The values leave out spin–orbit coupling.", "The remaining notes are on the crystal's structure and ground state.", "r²SCAN can give a metal moments that are too large, or that the real one lacks, and can choose the wrong order."], "caution": "The crystal's structure or ground state is in some doubt; see the notes after the results.", "structure": {"cell": {"a": 8.036}, "sites": [["Mn", "8c", 0.25, 0.25, 0.25], ["Ir", "2a", 0, 0, 0], ["Ir", "12d", 0.25, 0, 0.5], ["Ge", "12e", 0.3068, 0, 0]], "relaxed_in": "r²SCAN", "starting_structure": "a calculated one from the Materials Project"}, "values": {"mean_charges_e": {"Mn": 1.06, "Ir": -0.84, "Ge": 0.27}, "charges_of_unlike_sites_e": {"Ir1": -0.94, "Ir2": -0.82}, "mean_basin_volumes_Å3": {"Mn": 11.1, "Ir": 18.7, "Ge": 14.0}}, "ground_state": {"method": "r²SCAN", "program": "our DFT code", "energy_above_hull_meV_per_atom": 43, "magnetic_order": "ferromagnetic", "kind_of_order_is_decided_in_this_method": false}, "notes_on_the_results": {"notes": ["The remaining notes are on the crystal's structure and ground state.", "The magnetic order is undecided, since the lowest states are too close to rank with confidence."]}, "run_times": {"this_property": ["Our DFT code, r²SCAN single point with Bader charges (17 atoms, 7×7×7 k-mesh, spin-polarised): 23 s on 16 vCPUs (AMD EPYC)."]}}